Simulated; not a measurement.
{"formula": "Sc2SnSe4", "space_group": "Cmcm", "property": "relaxed structure and formation energy", "method": {"name": "r²SCAN", "program": "dft", "known_error": "On compounds other than oxides and halides in our tests, it missed measured formation enthalpies by 0.06 eV per atom and volumes by 1.6% on average. Its competing phases and elements may have used one too. Put on one zero, their energies agreed within 0.13 meV per atom in nine of ten, but about one magnetic run in fifty ended in another state."}, "notes": ["A learned potential took the relaxation's first steps, and DFT finished it. No distortion of lower symmetry was looked for, except any that an order of spins or orbitals brings, so the crystal may be unstable against one.", "The values with spin–orbit coupling rest on a further run, with no atom moved. All the others leave it out.", "The hull is built from a list of measured and predicted phases of these elements, in the same method. Most of those were relaxed by a learned potential and then loosely by DFT, which in a few left the potential's cell as it was.", "In our tests the cohesive energies of 22 transition metals missed by 0.4 eV per atom on average, and a compound carries its elements' errors in proportion.", "A label such as Se1 counts that element's sites, in the structure's order."], "values": {"formation_energy_eV_per_atom": -1.493, "energy_above_hull_meV_per_atom": 44, "cohesive_energy_eV_per_atom": 4.55, "band_gap_eV": 0.71, "gap_is_direct": false, "least_direct_gap_eV": 1.15, "density_g_per_cm3": 5.08, "volume_Å3_per_atom": 24.48, "magnetic_order": "none", "formation_energy_with_spin_orbit_eV_per_atom": -1.489, "band_gap_with_spin_orbit_eV": 0.69, "least_direct_gap_with_spin_orbit_eV": 1.13, "dimensions_of_bonding": 3, "is_polar": false, "nearest_neighbours_Å": {"Sc–Se": 2.66, "Sn–Se": 2.78}, "neighbours": {"Sc": "6 Se at 2.66 to 2.79 Å [ScSe₆ octahedron, angles 87 to 94°]", "Sn": "6 Se (2 at 2.78 and 4 at 3.25 Å, the nearest two 89° apart) [2 more Se at 3.58 Å]", "Se1": "4 Sc at 2.79 Å", "Se2": "2 Sc at 2.73 Å and 2 Sn at 2.78 Å", "Se3": "3 Sc (1 at 2.66 and 2 at 2.67 Å) and 2 Sn at 3.25 Å"}, "shortest_distances_of_other_pairs_Å": {"Sc–Sc": 3.86, "Sn–Sn": 3.92}, "lowest_mixture_of_other_formulas": [{"formula": "Sc2Se3", "space_group": "Fddd", "share_of_atoms": 0.714, "formation_energy_eV_per_atom": -1.97, "structure_is_from": "the Materials Project"}, {"formula": "SnSe", "space_group": "Pnma", "share_of_atoms": 0.286, "formation_energy_eV_per_atom": -0.455, "structure_is_from": "the Materials Project"}], "energy_above_that_mixture_meV_per_atom": 44}, "structure": {"cell": {"a": 3.917, "b": 12.971, "c": 13.495}, "sites": [["Sc", "8f", 0, 0.3608, 0.0617], ["Sn", "4c", 0, 0.0912, 0.25], ["Se", "4a", 0, 0, 0], ["Se", "4c", 0, 0.4387, 0.25], ["Se", "8f", 0, 0.2678, 0.6141]], "relaxed_in": "r²SCAN", "before_relaxation": {"source": "a calculated one from the Alexandria database", "space_group": "Cmcm", "cell": {"a": 3.926, "b": 13.013, "c": 13.525}, "sites": [["Sc", "8f", 0, 0.361, 0.0619], ["Sn", "4c", 0, 0.0923, 0.25], ["Se", "4a", 0, 0, 0], ["Se", "4c", 0, 0.4375, 0.25], ["Se", "8f", 0, 0.2682, 0.6148]]}}, "notes_on_the_results": {"notes": ["Through its 6 Se, Sc shares edges with 5 Sc and 1 Sn, and corners with 3 Sc (Sc–Se–Sc 137 to 180°) and 6 Sn. Through its 6 Se, Sn shares faces with 2 Sn, edges with 2 Sc, and corners with 12 Sc.", "The formation energy is relative to hcp Sc (ferromagnetic in r²SCAN, unlike the real metal; the moments lower that metal by about 40 meV per Sc atom), grey Sn and trigonal Se.", "Another structure of this formula, one built by analogy in space group Pnma, lies 6 meV per atom below the crystal. That structure has a formation energy of −1.499 eV per atom and 24.7 Å³ per atom, and is listed with 28 atoms in its primitive cell. On its own mesh of k-points, that structure's gap is 1.2 eV in r²SCAN.", "No moments survive from a start with parallel spins.", "The band gap is indirect, from Γ to the zone-boundary point k = (0, 1, 0). The least direct gap lies at Γ. Here k is in the reciprocal axes of the conventional cell.", "At its size, the gap in r²SCAN is typically 20 to 40% too narrow, by our tests, and can be under half the real one."]}, "run_times": {"relaxation_and_ground_state": ["The learned potential PET-MAD, first guess at the structure, which DFT may not use (14 atoms): 13 s on 4 vCPUs (AMD EPYC).", "r²SCAN single point, 4 runs (14 atoms): from 13 s (24 k-points, spin-polarised) to 26 s (180 k-points) on 4 vCPUs (AMD EPYC), summing to 77 s.", "r²SCAN relaxation (14 atoms, 80 k-points, 5 steps): 10 s on 16 vCPUs (AMD EPYC).", "r²SCAN single point with band energies (14 atoms, 80 k-points, bands at 84 k-points): 13 s on 16 vCPUs (AMD EPYC).", "r²SCAN single point with band energies (14 atoms, 80 k-points, bands at 8 k-points): 17 s on 4 vCPUs (AMD EPYC).", "r²SCAN+SOC single point with band energies (14 atoms, 48 k-points, bands at 9 k-points): 19 s on 16 vCPUs (AMD EPYC).", "Together these used 18 vCPU-minutes."]}}